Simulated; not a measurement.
{"formula": "CuIn2PuO8", "space_group": "P-1", "property": "orbital make-up of the electronic states", "method": {"name": "r²SCAN+U (U = 3 eV on Cu), with Löwdin's projections of the states", "program": "our DFT code", "known_error": "In our tests on eleven compounds of Cr to Ni, VASP's U, which acts on other orbitals than our DFT code's, gave the d states 1 to 9 points more of the valence edge, in one made the lowest empty state another band's, and moved the d states' centre up by up to 0.4 eV and the anion's p down by up to 0.6 in the five where those were compared, while another choice of orbitals often changes a share by 10 to 60% of itself."}, "notes": ["Our DFT code projects the states on free atoms' orbitals, made orthogonal by Löwdin's method, and our own script averages over energy, so counts and shares are approximate.", "A shell's centre is the mean energy of the middle 80% of its filled states, over all its element's atoms, and its marks are the means around their 10% and 90% points. Its count includes its share of the bonds, so a formally empty shell has one too.", "What a shell has below the lowest energy that is counted, as in the 2s bands of N, O and F, is left out, so its count can be short.", "Energies are from the valence-band top, and states are counted down to −12 eV, or −17 for In 5s. A shell may have gaps between its marks, so its centre is a mean and needn't be a level. Weight in a distant band can pull a mark far out, and the centre too.", "The U lowers the filled states of the shell that it acts on and raises the empty ones, so these figures depend on its size.", "In reality the 5f states of Pu are much changed by spin–orbit coupling and by correlation, which are left out, so their figures are only a rough guide.", "The shares of the highest filled and the lowest empty state are means over any states that are degenerate with them. Those within 0.3 eV can differ, since a flatter band nearby can outweigh that state.", "The rest of the states lies in shells that aren't named, such as most elements' outer s, or in no orbital, as between the atoms. Most metals' empty p shells aren't projected on, so their neighbours' counts and shares take in part of that weight.", "The d shell of Pu is wide enough to take in part of the neighbours' states, so its weight in the filled states can be too high.", "These states are calculated without spin–orbit coupling, which would split In 5p.", "The remaining notes are on the crystal's structure and ground state.", "A partly filled 5f shell has several states in r²SCAN, and a calculation can end in one that is up to 0.1 eV per atom above the lowest, with another gap and another ranking of the magnetic orders.", "r²SCAN puts the filled 5f levels of plutonium too high and the empty ones too low, so the real gap may be much wider than r²SCAN's, as it was by 1.5 to 2 eV in our tests of three dioxides.", "r²SCAN+U can choose the wrong magnetic order, or give one to a crystal that really has none."], "caution": "The crystal's structure or ground state is in some doubt; see the notes after the results.", "structure": {"cell": {"a": 4.812, "b": 4.846, "c": 6.618, "alpha": 84.51, "beta": 84.18, "gamma": 85.11}, "sites": [["Cu", "1a", 0, 0, 0], ["In", "2i", 0.4611, 0.4613, 0.769], ["Pu", "1b", 0, 0, 0.5], ["O", "2i", 0.1691, 0.1553, 0.7602], ["O", "2i", 0.2194, 0.1991, 0.3073], ["O", "2i", 0.2812, 0.7067, 0.0024], ["O", "2i", 0.2956, 0.6851, 0.501]], "relaxed_in": "r²SCAN+U (U = 3 eV on Cu)", "starting_structure": "a calculated one from the Alexandria database"}, "values": {"filled_shells": {"Cu 3d": {"electrons_per_atom": 9.0, "centre_eV": -4.0, "lower_mark_eV": -5.4, "upper_mark_eV": -1.7}, "In 5s": {"electrons_per_atom": 0.5, "centre_eV": -5.16, "lower_mark_eV": -8.5, "upper_mark_eV": -2.5}, "In 5p": {"electrons_per_atom": 0.6, "centre_eV": -3.43, "lower_mark_eV": -5.3, "upper_mark_eV": -1.2}, "Pu 6d": {"electrons_per_atom": 1.6, "centre_eV": -4.12, "lower_mark_eV": -5.7, "upper_mark_eV": -2.3}, "Pu 5f": {"electrons_per_atom": 4.8, "centre_eV": -2.28, "lower_mark_eV": -4.1, "upper_mark_eV": -0.9}, "O 2p": {"electrons_per_atom": 4.6, "centre_eV": -2.63, "lower_mark_eV": -5.1, "upper_mark_eV": -0.7}}, "shares_within_0.3_eV_of_the_valence_band_top_percent": {"O 2p": 93, "Cu 3d": 2, "Pu 5f": 2, "the rest": 2}, "shares_within_0.3_eV_of_the_conduction_band_bottom_percent": {"Pu 5f": 33, "O 2p": 30, "Cu 3d": 26, "In 5s": 2, "In 5p": 1, "Pu 6d": 1, "the rest": 7}, "shares_of_the_highest_filled_state_percent": {"O 2p": 94, "Cu 3d": 2, "Pu 5f": 1, "the rest": 2}, "shares_of_the_lowest_empty_state_percent": {"Pu 5f": 38, "O 2p": 27, "Cu 3d": 27, "In 5s": 1, "In 5p": 1, "the rest": 7}}, "ground_state": {"method": "r²SCAN+U", "program": "our DFT code", "energy_above_hull_meV_per_atom": 104, "magnetic_order": "antiferromagnetic"}, "notes_on_the_results": {"notes": ["The remaining notes are on the crystal's structure and ground state.", "The ground state's moments on plutonium are the spins alone, without the orbital moments that spin–orbit coupling brings. The real moments on plutonium, and their order, may be quite different, or they may vanish."]}, "run_times": {"this_property": ["Our DFT code, r²SCAN+U single point with density of states (24 atoms, 90 k-points, 648-point k-mesh for the density of states, spin-polarised): 4.8 min on 16 vCPUs (Intel Xeon)."]}}